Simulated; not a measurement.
{"material": "amorphous Ti₀.₆Hf₀.₄O₁.₇₁N₀.₁₉ on Si", "family": "amorphous insulators on silicon, germanium and other cubic channels", "design": {"channel": "Si", "host": "Ti", "guest": "Hf", "share": 0.4, "nitrogen": 0.1}, "what": "band alignment of amorphous Ti₀.₆Hf₀.₄O₁.₇₁N₀.₁₉ and Si(001), as the mean of 10 stacks", "method": "A stack is periodic, with two abrupt interfaces on Si(001), and has no native oxide, interlayer, hydrogen or fixed charge. The insulator has just enough extra anions to take the electrons of the faces' cut bonds. The insulator was melted and quenched between the faces by the learned potential PET-MAD, with every mass set to 25 u, under restraints that keep the channel whole, its back bonds free of anions, the anions apart and the film unpolarised. Then r²SCAN relaxed it for up to about eight steps at one k-point, with the channel's inner planes held, and lined up the two sides by the potentials at their atoms. The insulator's edges are medians over 6 cells of the glass alone, which PET-MAD quenched and r²SCAN relaxed. They are from PBE0 with 1/ε∞ of exact exchange, in one snapshot of PET-MAD's zero-point and 300 K vibrations. The channel's edges are HSE06's at r²SCAN's lattice, with the valence edge raised as spin–orbit coupling raises r²SCAN's. The code is our DFT code, but for the channel's lattice and spin–orbit shift and the glass's ε∞, which are VASP's. The optical permittivity is from r²SCAN in VASP.", "check_against_measurements": {"summary": "This method failed its check, against internal photoemission from one group on 12 channels and photoemission from seven groups on silicon. Between channels, a change in the insulator's conduction edge over the channel's valence edge was 0.68 eV off (root mean square), where 0.5 was allowed and predicting no change gives 0.70. A change of insulator was 0.69 eV off for electrons, against 0.64, and 0.87 for holes, against 0.92. Without silica, both were about twice as far off as predicting no change. Against internal photoemission, the conduction edges of insulators other than silica lay 0.5 eV too low on silicon, on average, and 0.5 eV too high on germanium. Barriers for holes were 0.7 eV too high on average, and Al₂O₃'s and HfO₂'s on silicon 0.9 to 2.3 eV too high. Nine of the alloy channels weren't compared, SiGe among them. The channel's gap, which the barrier for electrons subtracts, is unchecked, as are the density, the permittivity and the bonds.", "properties": {}}, "caveats": ["The potential feels no long-range field, and it sets where the ions near the interface end up, and so the interface's dipole. Melting eight pairs again in r²SCAN moved their mean barriers by up to 0.7 eV, and the standard errors leave that out.", "A stack has a gap if r²SCAN gives it over 0.3 eV at its one k-point. The others are averaged in, and the mean is unsound if they are the majority.", "By our own rule, a cell is partly crystallised if its cations' strongest Bragg peak is over half a perfect crystal's. Glassy ones have 0.15 to 0.4 of it, and some lie between.", "The hybrid's gaps of these glasses can miss those of real films by about 2 eV either way. Silica's is 9.9 eV against a measured 8.9 (Afanas'ev and Stesmans, 2000)."], "against_photoemission": "This very pair wasn't compared. In the check's TiO₂ on Si, the barrier for holes is 1.13 eV above one group's measured value. Nitrogen moves the valence edge, and this design may miss by another amount.", "percent_of_stacks_with_a_gap": 20.0, "channel_gap_ev": 1.117, "values": {"electron_barrier_ev": null, "hole_barrier_ev": null, "insulator_gap_ev": 4.286, "density_g_cm3": 5.921, "optical_permittivity": 4.942}, "standard_errors_of_sampling": {"electron_barrier_ev": 0.075, "hole_barrier_ev": 0.097, "insulator_gap_ev": 0.115, "density_g_cm3": 0.058, "optical_permittivity": 0.08}, "standard_deviation_between_stacks_ev": 0.166, "with_the_glass_edges_from": {"r2scan": {"electron_barrier_ev": null, "hole_barrier_ev": null}, "hse06": {"electron_barrier_ev": null, "hole_barrier_ev": null}, "dielectric_dependent_pbe0_at_rest": {"electron_barrier_ev": null, "hole_barrier_ev": null}}, "partly_crystallised_but_counted_with_the_rest": {"stacks": "0 of 10", "cells_of_the_glass": "0 of 6"}, "definitions": "The barrier for holes is the channel's valence edge less the insulator's, and that for electrons is the insulator's conduction edge less the channel's. By our own rule, the glass's valence edge passes over one filled level for every 20 anions, which in oxides usually puts it 0.2 to 0.7 eV under the highest, and with nitrogen can put it further. Its conduction edge passes over up to as many empty levels that are spread over fewer than ten atoms.", "notes_on_the_results": {"why_null": "Most of this design's stacks have no gap, so charge can cross their interfaces and pin the line-up. The mean barriers are left null, as are those of each stack with no gap."}, "run_times": ["r²SCAN and HSE06 on the channel's crystal in our DFT code (8 atoms): 26 s on 16 vCPUs (Intel Xeon).", "melt, quench and vibrations of the glass with PET-MAD, 6 runs (102 atoms): 1,006 to 1,178 s each on 4 vCPUs (Intel Xeon).", "r²SCAN relaxation of the glass in our DFT code, 6 runs (102 atoms): 224 to 1,643 s each on 16 vCPUs (AMD EPYC, Intel Xeon).", "levels of the glass in our DFT code, once with HSE06 and twice with dielectric-dependent PBE0, 6 runs (102 atoms): 353 to 1,717 s each on 16 vCPUs (AMD EPYC).", "melt and quench of the insulator on the channel with PET-MAD, 10 runs (219 atoms): 956 to 1,592 s each on 16 vCPUs (AMD EPYC, Intel Xeon).", "r²SCAN relaxation of the stack in our DFT code, 10 runs (219 atoms): 168 to 379 s each on 16 vCPUs (AMD EPYC, Intel Xeon)."]}